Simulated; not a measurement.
{"step": "CH3CH* → CH3C* + H*", "face": "TaSi₂(10-12)", "about": "Part of a network of reactions for the thermal atomic layer deposition of TaSi2 on itself. The slab was cut from the crystal at rev-vdW-DF2's lattice (a = 4.800, c = 6.586 Å), and is 7.6 Å thick, with its lowest 52% of atoms held and Si outermost. In rev-vdW-DF2 it had the lowest surface energy of 24 endings of 6 low-index faces that aren't polar, each in its smallest cell, at chemical potentials midway between those of the film's equilibria with its two neighbouring solids. In rev-vdW-DF2's tests of this slab with Cl, CO and an adatom, a finer k-mesh than the energies' moved an energy of adsorption by up to 0.009 eV (0.6%), a wider cell (where the site was the same) by 0.01 eV (0.7%), and more held layers by 0.06 eV (3.8%), where the percentages are of those energies' mean size.", "method": "Plane-wave PAW DFT in our DFT code. rev-vdW-DF2 made the structures and vibrations, from starts that learned potentials proposed, and r²SCAN+rVV10, optB88-vdW and RPBE are single points on those structures. optB88-vdW is close kin to rev-vdW-DF2, so their agreement shows little, and RPBE has no dispersion, so it binds large fragments too weakly. A star marks what is adsorbed. Each fragment is alone in its cell on a clean face, where a film that grows is crowded and rough. Energies are electronic, with no zero-point energy unless they say so. The slab is Ta27Si60, with its lowest 45 atoms held, in a cell of 1.53 nm² by 22.5 Å, with a dipole correction. Its k-mesh is 2×2 shifted for structures and 3×3 shifted for energies, which are extrapolated from a Gaussian smearing of 0.2 eV. Each energy had a search for lower electronic states. rev-vdW-DF2's also tested for a magnet, and the other methods have spin only where it found one. Wavenumbers are with the slab held still, so by the reduced mass the stretch of a bond to one of its atoms is too low, by up to about half where that atom is much the lighter. Reactants and products are each at their lowest found, and apart, from runs that aren't among those timed here. Atoms count as bonded within 1.22 times the sum of their covalent radii plus 0.1 Å, and hollows of different stacking aren't told apart.", "search": "The learned potential PET-MAD began 18 scans and 40 guesses with the bonds half made, and refined the lowest, which it also tried at 24 other places. Another learned potential climbed from 32 copies of the lowest tops. DFT tried 4 of the lowest paths, and a lower one may exist. Moves between sites and conformers are taken to be faster than the step. One calculator jumped between all these structures, which is the likely cause of any warning on its trajectory's energy.", "known_errors": ["Against 15 barriers of small molecules on Ru, Rh, Ir and NiAl, derived from measurements (three are those of functionals that match molecular beams, one of them RPBE), the mean absolute error was 0.41 eV (46% of the mean size) in rev-vdW-DF2, 0.50 (55%) in r²SCAN+rVV10, 0.35 (39%) in optB88-vdW and 0.16 (18%) in RPBE. On average rev-vdW-DF2 put the 7 from the gas 0.56 eV (77%) too low, the 5 splittings on the surface 0.29 eV (31%) too low and the 3 recombinations 0.28 eV (22%) too high. In rev-vdW-DF2, 29 differences between them of over 0.2 eV (0.87 on average) were 58% off, and 86% had the right sign. So rev-vdW-DF2 missed our pass mark (0.2 eV and 25%, with differences under 50% off and 85% right in sign). RPBE met it. Trends between faces are barely tested. No measured case had a halogen, a precursor or a large ligand, or was on Mo or a silicide.", "A random 162 steps were searched again on PET-MAD alone, about three times as hard and from another seed. In rev-vdW-DF2 its top was over 0.1 eV lower (about 14% of a typical barrier) in 24, and that much higher in 11. Only 10 of the lower ones were converged saddles that lead to the products, and those were at most 0.5 eV lower.", "As a test of the program alone, VASP made r²SCAN+rVV10 single points on the same structures for 1099 steps of smaller fragments without spin. Its barriers differed from our DFT code's by a mean 0.004 eV (0.6% of their mean size), and by at most 0.03."], "outcome": "The top is a saddle that was converged on DFT's forces, with a negative curvature along its mode. DFT relaxations from its two sides gave the structures before and after it. Those could stop at 0.05 eV/Å, so either may be a shelf and no true minimum.", "top_above_the_reactants_eV": {"rev-vdW-DF2": 0.43, "r²SCAN+rVV10": 0.47, "optB88-vdW": 0.5, "RPBE": 0.6, "range": "0.17 eV, 34% of their mean size (0.07 eV without RPBE)"}, "reaction_energy_eV": {"rev-vdW-DF2": -0.24, "r²SCAN+rVV10": -0.3, "optB88-vdW": -0.2, "RPBE": -0.05, "range": "0.25 eV, 127% of their mean size (0.10 eV without RPBE)", "signs": "agree"}, "rates": {"about": "By transition-state theory, at kT/h over the highest in free energy of the top and the two sides, with no tunnelling, diffusion or count of equivalent paths. Where two fragments meet, a constant is per site, and is to be multiplied by both coverages. The adsorbate's atoms vibrate harmonically on a rigid slab, with imaginary modes and those under 50 cm⁻¹ raised to that, which understates the entropy of what is loosely bound.", "°C": [200, 300, 400], "forward": {"rev-vdW-DF2_zero_point_change_to_the_top_eV": -0.14, "rev-vdW-DF2_prefactor_over_the_top_at_300_°C_per_s": "5.4e+12", "log10_rate_constant_per_s": {"rev-vdW-DF2": [9.6, 10.2, 10.6], "r²SCAN+rVV10": [9.1, 9.8, 10.3], "optB88-vdW": [8.8, 9.6, 10.1], "RPBE": [7.7, 8.7, 9.3], "range": [1.9, 1.5, 1.3], "range_without_RPBE": [0.8, 0.6, 0.5]}}, "backward": {"rev-vdW-DF2_zero_point_change_to_the_top_eV": -0.04, "rev-vdW-DF2_prefactor_over_the_top_at_300_°C_per_s": "1.0e+13", "log10_rate_constant_per_s": {"rev-vdW-DF2": [6.3, 7.5, 8.3], "r²SCAN+rVV10": [5.1, 6.6, 7.6], "optB88-vdW": [5.9, 7.2, 8.1], "RPBE": [6.3, 7.6, 8.4], "range": [1.2, 1.0, 0.8], "range_without_RPBE": [1.2, 0.9, 0.7]}}}, "in_rev-vdW-DF2": {"apart": {"CH3CH*": "C to 1 Si and 1 Ta", "CH3C*": "C to 2 Si and 1 Ta", "H*": "H to 1 Si and 1 Ta"}, "along_the_path": {"before": {"eV_against_the_top_on_the_structures_mesh": -0.41, "parting_C1–H2_Å": 1.15, "bonded": "C to 2 Si and 1 Ta; H to 1 Ta"}, "top": {"eV_against_the_top_on_the_structures_mesh": 0.0, "parting_C1–H2_Å": 1.58, "bonded": "C to 2 Si and 1 Ta; H to 1 Ta"}, "after": {"eV_against_the_top_on_the_structures_mesh": -0.41, "parting_C1–H2_Å": 2.27, "bonded": "C to 2 Si and 1 Ta; H to 2 Ta"}}, "at_the_top": {"bonds_to_the_slab_Å": {"C1–Si(s)": [1.88, 1.95], "C1–Ta(s)": [2.34], "H2–Ta(s)": [1.87]}, "own_bonds_Å": {"C1–C3": 1.53, "C3–H4": 1.1, "C3–H5": 1.1, "C3–H6": 1.1}, "bader_charge_e": -1.63, "bader_charges_e": {"C1": -1.52, "H2": -0.18, "C3": 0.04, "H4": 0.01, "H5": 0.01, "H6": 0.01}, "work_function_eV": {"clean": 4.94, "with_it": 4.75}, "d_band_centre_of_the_bonded_atoms_when_clean_eV": 0.57, "largest_move_of_a_slab_atom_Å": 0.45, "wavenumbers_cm-1": "1016i 155 179 198 339 434 543 673 1003 1024 1041 1354 1425 1428 1593 2905 2966 2994", "structure_Å": "C1 0.00 0.00 0.32; H2 1.04 -1.06 -0.23; C3 0.43 -0.25 1.77; H4 0.10 0.58 2.42; H5 1.52 -0.33 1.85; H6 -0.01 -1.18 2.15; Ta(s) -0.20 -1.34 -1.60; Si(s) 0.68 1.45 -0.66; Si(s) -1.92 -0.03 0.04"}}, "run_times": ["a search for a fragment's poses with the learned potential PET-MAD (93 atoms): 285 s on 16 vCPUs (Intel Xeon).", "a search for a step's saddles with the learned potential PET-MAD (93 atoms): 406 s on 16 vCPUs (AMD EPYC).", "rev-vdW-DF2 search for a saddle and its ends in our DFT code, with the learned potential PET-MAD choosing the steps, 2 runs (93 atoms): 397 to 1,474 s each on 16 vCPUs (AMD EPYC, Intel Xeon).", "rev-vdW-DF2 relaxation of a slab in our DFT code (87 atoms): 36 s on 16 vCPUs (AMD EPYC).", "rev-vdW-DF2 single point on a slab in our DFT code, with a search for lower electronic states, 3 runs (87 to 93 atoms): 24 to 339 s each on 16 vCPUs (AMD EPYC).", "r²SCAN+rVV10 single point on a slab in our DFT code, with a search for lower electronic states, 2 runs (87 to 93 atoms): 109 to 425 s each on 16 vCPUs (AMD EPYC, Intel Xeon).", "optB88-vdW single point on a slab in our DFT code, with a search for lower electronic states, 2 runs (87 to 93 atoms): 45 to 97 s each on 16 vCPUs (AMD EPYC).", "RPBE single point on a slab in our DFT code, with a search for lower electronic states, 2 runs (87 to 93 atoms): 39 to 54 s each on 16 vCPUs (AMD EPYC).", "searches for saddles and their ends with a learned potential, and not DFT (93 atoms): 15 s on one shared H100.", "rev-vdW-DF2 force constants of an adsorbate by finite differences in our DFT code (93 atoms): 798 s on 16 vCPUs (AMD EPYC)."]}